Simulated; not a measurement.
{"formula": "UO", "space_group": "C2/m", "property": "an insulator's band gap by Slater's half-occupation idea, a semilocal stand-in for GW", "method": {"name": "the DFT-1/2 method, starting from the crystal as relaxed in r²SCAN+U (U = 1 eV on uranium)", "program": "VASP 6.6.1; Quantum ESPRESSO 7.5 for the free atoms' tabulated potentials", "run_in": "PBEsol-1/2", "in_general": "Ferreira, Marques and Teles's method (2008) adds to PBEsol the change in an atom's potential on losing half an electron, cut off to give the widest gap. It is self-consistent, without spin–orbit coupling. Against Tran and Blaha's measured gaps (2017), ours average 0.3 eV too wide for 32 semiconductors (at worst 1.0), and too narrow for five wide-gap oxides (0.5), seven wide-gap halides (1.0), and copper(I) oxide and halides (0.9). Quantum ESPRESSO's atomic code gives that change in the potential, and VASP the levels. Our own scripts trim the change, add it to the PAW data, choose the shells and radii, and find the band edges.", "caveats": ["The method is poor for magnets. In our tests the gaps of Fe₂O₃, MnO and NiO lay 0.6, 1.6 and 3.3 eV under the measured ones, Cr₂O₃'s wasn't widened, and CoO's and EuO's stayed closed. Both spins have the same correction here, but Doumont, Tran and Blaha (2019) did little better on the first five with one that depends on the spin. It can also err the other way: ferromagnetic GdN got a least direct gap of 1.9 eV, for a measured optical gap of 0.9 (Trodahl et al., 2007).", "Its base functional and its rule for d shells were kept here partly because the alternatives overshot measured gaps further, and this crystal may have been among those compared.", "Rock-salt UO is known only with some C or N in place of O. This is the ideal pure compound."]}, "notes": ["The method is poor for magnets. In our tests the gaps of Fe₂O₃, MnO and NiO lay 0.6, 1.6 and 3.3 eV under the measured ones, Cr₂O₃'s wasn't widened, and CoO's and EuO's stayed closed. Both spins have the same correction here, but Doumont, Tran and Blaha (2019) did little better on the first five with one that depends on the spin. It can also err the other way: ferromagnetic GdN got a least direct gap of 1.9 eV, for a measured optical gap of 0.9 (Trodahl et al., 2007)."], "caution": "Some of these results are doubtful; see the notes after them.", "structure": {"cell": {"a": 5.926, "b": 3.45, "c": 3.63, "beta": 122.95}, "sites": [["U", "2a", 0, 0, 0], ["O", "2d", 0, 0.5, 0.5]], "relaxed_in": "r²SCAN+U (U = 1 eV on uranium)", "starting_structure": "a calculated one from the Materials Project"}, "values": {"band_gap_in_PBEsol-1/2_in_eV": 0, "excess_of_the_least_direct_gap_over_the_band_gap_in_PBEsol-1/2_in_eV": null}, "notes_on_the_results": {"notes": ["Band gap in PBEsol-1/2, by VASP, on the structure and in the magnetic order that r²SCAN+U gave: none, as the valence and conduction bands overlap, by at least 0.16 eV. It began from free atoms with the ground state's moments, so a shell that has a choice of orbitals may have filled others than the ground state's.", "In plain PBEsol, the valence top's projection on the atoms' orbitals is 93% U f. Half an electron was taken from U 5f.", "The radius was scanned on a coarser k-mesh, where plain PBEsol gives no gap, and its bands overlap by at least 0.25 eV. With U 5f's potential cut off at any of 8 radii from 0.43 to 2.84 Å, there is no gap.", "With the correction, the projection is 94% U f at the valence top, and 91% U f at the conduction bottom. Both edges have much U f in them. The correction lowers all of a shell's orbitals alike, so the method is unreliable for such a gap.", "Band gap in r²SCAN+U itself, by our DFT code in the ground state: none, as the valence and conduction bands overlap, by at least 0.37 eV.", "Moments within atomic spheres in PBEsol-1/2: U 2.15 μB (r²SCAN+U has 2.33)."], "on_the_method": {"caveats": ["Band gap in PBEsol-1/2, by VASP, on the structure and in the magnetic order that r²SCAN+U gave: none, as the valence and conduction bands overlap, by at least 0.16 eV. It began from free atoms with the ground state's moments, so a shell that has a choice of orbitals may have filled others than the ground state's.", "With the correction, the projection is 94% U f at the valence top, and 91% U f at the conduction bottom. Both edges have much U f in them. The correction lowers all of a shell's orbitals alike, so the method is unreliable for such a gap."]}}, "run_times": {"this_calculation": ["VASP, PBEsol-1/2 ground state and band-edge search, with the coarser runs that choose the correction (4 atoms, 360 k-points, spin-polarised): 23 min on 16 vCPUs (AMD EPYC)."]}}